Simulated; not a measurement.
{"formula": "Cs2Hg2I4Br2·H2O", "space_group": "Pc", "property": "orbital make-up of the electronic states", "method": {"name": "r²SCAN+rVV10, with Löwdin's projections of the states", "program": "our DFT code", "known_error": "In our tests on 61 crystals, our DFT code and VASP agreed within 0.05 eV on a centre and 1 point on a share nine times in ten, but another choice of orbitals often changes a share by 10 to 60% of itself, and typically moves a centre by 0.1 eV, or by 0.3 for an early metal's d and 0.7 for a metal's p."}, "notes": ["Our DFT code projects the states on free atoms' orbitals, made orthogonal by Löwdin's method, and our own script averages over energy, so counts and shares are approximate.", "A shell's centre is the mean energy of the middle 80% of its filled states, over all its element's atoms, and its marks are the means around their 10% and 90% points. Its count includes its share of the bonds, so a formally empty shell has one too.", "What a shell has below the lowest energy that is counted, as in the 2s bands of N, O and F, is left out, so its count can be short.", "Energies are from the valence-band top, and states are counted down to −12 eV, or −17 for Cs 5p and Hg 5d. A shell may have gaps between its marks, so its centre is a mean and needn't be a level. Weight in a distant band can pull a mark far out, and the centre too.", "The shares of the highest filled and the lowest empty state are means over any states that are degenerate with them. Those within 0.3 eV can differ, since a flatter band nearby can outweigh that state.", "The empty d shell of Cs isn't projected on, so the other atoms' shares take in part of that weight.", "These states are calculated without spin–orbit coupling, which would split Br 4p, Cs 5p, Hg 5d and I 5p.", "The remaining notes are on the crystal's structure and ground state.", "The gap in r²SCAN+rVV10 is typically 20 to 30% too narrow, by our tests.", "With spin–orbit coupling a gap in r²SCAN+rVV10 is usually too narrow, so it needn't be nearer the real one than the gap without."], "caution": "Some of these results are doubtful; see the notes after them.", "values": {"filled_shells": {"Cs 5p": {"electrons_per_atom": 6.0, "centre_eV": -6.93, "lower_mark_eV": -7.0, "upper_mark_eV": -6.7}, "Hg 5d": {"electrons_per_atom": 10.0, "centre_eV": -5.83, "lower_mark_eV": -6.2, "upper_mark_eV": -5.1}, "O 2p": {"electrons_per_atom": 5.0, "centre_eV": -4.35, "lower_mark_eV": -7.8, "upper_mark_eV": -2.1}, "H 1s": {"electrons_per_atom": 0.4, "centre_eV": -7.33, "lower_mark_eV": -7.8, "upper_mark_eV": -4.1}, "I 5p": {"electrons_per_atom": 5.5, "centre_eV": -1.07, "lower_mark_eV": -3.1, "upper_mark_eV": -0.3}, "Br 4p": {"electrons_per_atom": 5.7, "centre_eV": -1.38, "lower_mark_eV": -3.5, "upper_mark_eV": -0.5}}, "shares_within_0.3_eV_of_the_valence_band_top_percent": {"I 5p": 81, "Br 4p": 15, "Hg 5d": 3, "the rest": 2}, "shares_within_0.3_eV_of_the_conduction_band_bottom_percent": {"I 5p": 34, "Br 4p": 6, "Hg 5d": 1, "H 1s": 1, "the rest": 57}, "shares_of_the_highest_filled_state_percent": {"I 5p": 88, "Br 4p": 8, "Hg 5d": 2, "the rest": 2}, "shares_of_the_lowest_empty_state_percent": {"I 5p": 31, "Br 4p": 5, "H 1s": 2, "Hg 5d": 1, "the rest": 61}}, "structure": {"cell": {"a": 7.374, "b": 13.279, "c": 8.786, "beta": 93.02}, "sites": [["Cs", "2a", 0, 0.1797, 0], ["Cs", "2a", 0.4647, 0.3009, 0.6386], ["Hg", "2a", 0.9228, 0.1375, 0.4939], ["Hg", "2a", 0.9187, 0.4383, 0.3486], ["O", "2a", 0.4304, 0.1882, 0.967], ["H", "2a", 0.4585, 0.1171, 0.9646], ["H", "2a", 0.4863, 0.2106, 0.0635], ["I", "2a", 0.2354, 0.0756, 0.3718], ["I", "2a", 0.2337, 0.4048, 0.2243], ["I", "2a", 0.6782, 0.448, 0.9866], ["I", "2a", 0.6975, 0.0338, 0.6775], ["Br", "2a", 0.7034, 0.2517, 0.2947], ["Br", "2a", 0.9871, 0.3159, 0.6544]], "relaxed_in": "r²SCAN+rVV10", "starting_structure": "a measured one from the Crystallography Open Database"}, "ground_state": {"method": "r²SCAN+rVV10", "program": "our DFT code", "energy_above_hull_meV_per_atom": 0, "magnetic_order": "none"}, "notes_on_the_results": {"notes": ["The highest energy at which Cs 5p holds most of the states is −6.82 eV, and the next band begins 0.45 eV above that.", "The rest of the states lies in shells that aren't named, such as most elements' outer s, or in no orbital, as between the atoms. At the conduction-band bottom it is so large that the named shells are a poor description. Most metals' empty p shells aren't projected on, so their neighbours' counts and shares take in part of that weight.", "The remaining notes are on the crystal's structure and ground state.", "The ground state's band edges weren't searched for again with spin–orbit coupling, so its gap with that may be too wide."]}, "run_times": {"this_property": ["Our DFT code, r²SCAN+rVV10 single point with density of states (26 atoms, 36 k-points, 280-point k-mesh for the density of states): 4.7 min on 16 vCPUs (AMD EPYC)."]}}